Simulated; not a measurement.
{"formula": "CrSeI", "space_group": "Cmcm", "property": "one free layer's structure and bands, and the energy to peel it off the crystal", "method": {"name": "r²SCAN+rVV10, with HSE06 for the gap that is marked so", "program": "dft", "known_error": "Layers with moments or a Hubbard U are all but untested against measurement, and in our tests of r²SCAN+rVV10 on others its exfoliation energies lay within the wide scatter of measurements for three crystals and 35% under the one measurement for a fourth, the gaps of 11 monolayers were on average a fifth narrower than tunnelling spectra give on a substrate (which itself narrows them), and the ionisation energies of three dichalcogenides were within 0.15 eV of the usual values on a substrate, so that with the narrow gaps their affinities came out 0.4 to 0.6 eV too large, while wide-gap BN's ionisation energy was 1.5 eV too small. Those tests were all without HSE06."}, "notes": ["X lies along the layer's a, and Y along its b.", "The layer's other figures leave out spin–orbit coupling.", "The free layer keeps the order of spins that it has within the crystal, and no other was tried.", "The shortest contact between the crystal's layers is I–I.", "The layer was relaxed with about 14 Å of vacuum between its images, keeping its symmetry, and wasn't tested for distortions or unstable vibrations. Its cell is converged to about 0.3% by its stress, with any steps made between relaxations in fixed cells.", "The space group and the ground state are the bulk crystal's, as are the sizes of the errors in the later notes, though their warnings about the method hold for the layer too.", "The remaining notes are on the crystal's structure and ground state.", "The ground state's two gaps alone don't show whether spin–orbit coupling has inverted the bands.", "Without a U, the gap in r²SCAN+rVV10 of a compound with moments on an open d shell can be several times too narrow.", "With spin–orbit coupling a gap in r²SCAN+rVV10 is usually too narrow, unless the bands are inverted, so it needn't be nearer the real one than the gap without.", "r²SCAN+rVV10 can choose the wrong magnetic order, or give one to a crystal that really has none."], "caution": "Some of these results are doubtful; see the notes after them.", "values": {"exfoliation_energy_meV_per_Å2": 10.3, "exfoliation_energy_meV_per_atom": 32, "exfoliation_energy_from_a_better_stacking_meV_per_Å2": 15.2, "layer_band_gap_eV": 0.55, "layer_gap_is_direct": null, "layer_least_direct_gap_within_one_spin_eV": 0.64, "layer_least_direct_gap_at": "Γ", "layer_band_gap_hse06_eV": 0.98, "layer_band_gap_with_spin_orbit_eV": 0.34, "layer_ionisation_energy_eV": 5.88, "layer_electron_affinity_eV": 5.33, "layer_magnetic_order": "ferromagnetic", "layer_net_moment_μB_per_formula_unit": 3.0, "layer_thickness_between_outermost_nuclei_Å": 6.05, "layer_strain_when_freed_percent": 0.0, "layer_spacing_in_the_crystal_Å": 9.39, "shortest_contact_between_layers_Å": 4.18}, "structure": {"free_layer": {"layer_group_in_its_standard_setting": "pmmn", "cell": {"a": 3.763, "b": 4.991, "gamma": 90.0}, "columns": ["element", "x", "y", "height_Å", "moment_within_its_sphere_μB"], "atoms": [["Cr", 0.75, 0.75, -1.067, 2.93], ["Cr", 0.25, 0.25, 1.067, 2.93], ["Se", 0.75, 0.25, -0.622, -0.15], ["Se", 0.25, 0.75, 0.622, -0.15], ["I", 0.25, 0.75, -3.023, -0.03], ["I", 0.75, 0.25, 3.023, -0.03]], "relaxed_in": "r²SCAN+rVV10"}, "bulk_crystal": {"cell": {"a": 3.763, "b": 18.777, "c": 4.991}, "sites": [["Cr", "4c", 0, 0.1934, 0.25], ["Se", "4c", 0, 0.7833, 0.25], ["I", "4c", 0, 0.5891, 0.25]], "relaxed_in": "r²SCAN+rVV10", "starting_structure": "a calculated one from the Alexandria database"}}, "ground_state": {"method": "r²SCAN+rVV10", "program": "dft", "energy_above_hull_meV_per_atom": 21, "magnetic_order": "ferromagnetic", "kind_of_order_is_decided_in_this_method": false}, "notes_on_the_results": {"notes": ["By an estimate from runs of rigid layers, the crystal would gain 5.0 meV/Å² by sliding its layers to another stacking.", "The layer's gap comes out indirect, with its valence top at Γ and its conduction bottom at a point 0.9 of the way from Γ to X, but by under 0.1 eV, too little for the method to settle.", "In HSE06, by the DFT code, at the same positions and without spin–orbit coupling, the layer's gap is 0.98 eV. The crystal's gap in HSE06 is 0.92 eV.", "In the DFT code's r²SCAN+rVV10, the layer's gap is 0.34 eV with spin–orbit coupling and 0.55 eV without. The run with the coupling was started with the spins along the layer's normal.", "The remaining notes are on the crystal's structure and ground state.", "Another structure of this formula, one from Alexandria in space group Pmmn, lies 16 meV per atom below the crystal.", "The magnetic order is undecided, since the lowest states are too close to rank with confidence.", "The gap depends on the order: in r²SCAN+rVV10 and on the same k-points, another state, with opposed spins and no net moment, has a gap that is 0.07 eV wider."]}, "run_times": {"this_property": ["r²SCAN+rVV10 single point, 11 runs (6 atoms, spin-polarised): from 21 s to 81 s (both of those: 224 k-points) on 4 vCPUs (Intel Xeon), summing to 7.7 min.", "r²SCAN+rVV10 single point, 12 runs (6 atoms, 224 k-points, spin-polarised): 12 to 37 s each on 16 vCPUs, summing to 3.3 min.", "r²SCAN+rVV10 relaxation in a fixed cell, 3 runs (6 atoms, 56 k-points, spin-polarised, cell with vacuum): from 10 s (3 steps) to 14 s (4 steps) on 16 vCPUs (AMD EPYC), summing to 38 s.", "r²SCAN+rVV10 single point with band energies, 2 runs (6 atoms, 56 k-points, bands at 85 k-points, spin-polarised, cell with vacuum): 12 to 18 s each on 16 vCPUs (AMD EPYC).", "r²SCAN+rVV10 single point with band energies, 3 runs (6 atoms, spin-polarised): from 18 s to 42 s (both of those: 56 k-points, bands at 15 k-points, cell with vacuum) on 4 vCPUs, summing to 81 s.", "HSE06 single point with band energies, 4 runs (6 atoms, bands at 2 k-points, spin-polarised): from 27 s (60 k-points) to 49 s (30 k-points, cell with vacuum) on 16 vCPUs (AMD EPYC), summing to 2.3 min.", "PBEsol+U single point, 12 runs (6 atoms, spin-polarised): from 7 s (36 k-points) to 17 s (12 k-points, cell with vacuum) on 4 vCPUs, summing to 2.2 min.", "PBEsol+U search for the lowest filling of the orbitals, 2 runs (6 atoms, spin-polarised, light settings): 20 s (12 k-points, cell with vacuum) and 58 s (36 k-points) on 4 vCPUs.", "r²SCAN+rVV10+SOC single point with band energies, 2 runs (6 atoms, 30 k-points): 18 s (bands at 18 k-points) and 21 s (with a search for the band edges over many further k-points) on 16 vCPUs.", "Together these used 2.8 vCPU-hours."]}}